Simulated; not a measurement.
{"film": "amorphous In–Zn oxide (In:Zn = 1:3)", "defect": "one added H", "series": "Added H atoms in amorphous In–Zn oxide (In:Zn = 1:3), from site to site", "method": "Plane-wave PAW DFT in our DFT code, at the one k-point (¼, ¼, ¼) and at the film's own fixed lattice. r²SCAN found the structures, with the middle of a smooth cutoff at 330 eV in the searches and then at 540 eV. HSE06, DD-PBE0 and HISS are single points at those structures, at 510 eV. DD-PBE0 has 1/ε∞ = 0.252 of exact exchange, by the film's calculated ε∞, and HISS is a double range-separated hybrid. An even number of electrons was relaxed without spin, and then tested for a lower magnetic state in r²SCAN, but in the hybrids only at saddles with a narrow gap. \"HSE06, relaxed\" is no single point, but has each structure converged again in HSE06. At each charge DFT relaxed starting structures about the site, and for a full shell that stayed there a learned potential proposed more. The lowest form at the site was taken, which needn't be the lowest in the cell. Where hops were searched, it then settled, step by step, into any lower minimum that it reaches with its electrons kept, either over less than 0.2 eV or, if that minimum is no hop away, by a way no higher than its lowest hop. Values are for the settled form unless they say otherwise. H was searched throughout one sphere, of radius 3.5 Å about an O, so its forms lie at different places. At +1 it's a hydroxyl. At −1 it was searched as H⁻ on metal, and separately as a hydroxyl beside two electrons that metals trap within 4.2 Å of the H, and a level takes the lower of those in each method unless it says otherwise. That second search mostly began by drawing two metals together as the O between them made way. It had no learned potential, hops or settling, so how fast its form arises is unknown, and charge 0 wasn't started from it. A formation energy has the Fermi level at the conduction edge, counts O from ½O₂ and H from ½H₂ at rest, and has Kumagai and Oba's correction for a charge's images. A level (q/q′) is the Fermi level at which those charges tie. Levels are counted from the same method's conduction edge in the perfect cell, with its atoms at rest, so a negative one is in the gap and a positive one in the band. That edge is at Γ, from a 2×2×2 mesh. Electrons that spread over more than a quarter of the atoms are the band's, and give no value. Atoms' shares and charges, lengths and harmonic wavenumbers are r²SCAN's. A free energy adds the ideal gas and three modes for each atom that comes or goes, and no other change in the film's vibrations or edges. To see whether the glass itself had relaxed, each full shell's form was undone, with any missing O put back in the best of up to 25 holes. A form one hop away wasn't, and may include such a gain. It's the end of one of the lowest few hops, and others may end lower. In, Ga and Zn count as bonded to O within 2.65, 2.35 and 2.5 Å, and to H within 2.45, 2.2 and 2.25. A bond to O is broken or made if it passes that by 0.15 Å on both sides. Coordinates are in Å from the O, the vacant site, the H or the middle of two H.", "film's_making": "The film is modelled by 7 cubic, periodic and stoichiometric cells of 153 atoms, with no surface and no hydrogen of their own. A learned potential cooled each from a melt, at 30 K/ps from 1,900 to 700 K, at no pressure. Most compositions were cooled more slowly, but those like this one then tend to crystallise. 3 more of this film's cells were dropped for beginning to crystallise. r²SCAN relaxed the cells to zero pressure, though a cube keeps a shear stress of about 1 GPa, and aged them: it put a vacancy (neutral, and +2) or a proton at each O, or a hydride beside each metal atom, relaxed, undid that and relaxed again, and kept any form that was over 0.04 eV lower with no O–O or metal–metal bond. A wider search can still find lower ones. A sputtered or ALD film isn't made so, and its structure may differ.", "known_errors": "At 34 sites r²SCAN's search was repeated with twice the effort and another seed. Of their 60 forms, 49 kept their energy within 0.05 eV. Seven came out lower, by up to 0.4 eV (about 30% of r²SCAN's gap), and four higher, by up to 0.75. Forms in five compositions were relaxed again in cells eight times as large, in r²SCAN at the lower cutoff and with no new search. Some bare vacancies then gave their electrons to the band, and fell by 0.4 to 1.5 eV (30% of r²SCAN's gap or more), so the small cell can hold forms that a film wouldn't. They were all three neutral ones whose filled level lay within 0.3 eV of the conduction edge, three of 13 from there to 0.7, and seven of nine at +1 within 0.6, but none of 13 deeper forms. With electrons kept at the defect, 39 levels moved by 0.05 eV (root mean square; 4% of that gap), and 81 formation energies by 0.06, but 20 others, in which more than five atoms move over 0.5 Å, by 0.18 (15%). At the same structures, 16 r²SCAN levels differed in VASP by 0.04 eV, and 40 formation energies by 0.07 (root mean squares; 3 and 5% of the gap). From each method's conduction edge, 29 levels lay on average 0.57 eV higher in r²SCAN than in the RPA with G₀W₀'s edge, and 0.40 higher in HSE06 (19 and 14% of G₀W₀'s gap). DD-PBE0's and HISS's differed from the RPA's by 2 and 5% of it (root mean squares), though their gaps are 17% wider. Those tests were made before the hydroxyl was searched at −1. With about twice the starts its energy stayed within 0.05 eV at 17 of 24 sites, fell at six, by up to 0.3 eV (about 25% of r²SCAN's gap), and rose at one, by 0.4. A site then also starts from the whole cell's other minima, which lowered about one in eight, by a median of 0.3 eV and up to 1.2. Others may be missed by as much. In cells eight times as large, 20 forms with two electrons trapped beside one H were relaxed again too. Five of the nine whose filled level lay over r²SCAN's conduction edge or within 0.3 eV of it gave them to the band, but none of 11 deeper ones. With their electrons kept, their levels moved by 0.05 eV (root mean square; 3% of r²SCAN's gap). With the hydroxyl, 13 r²SCAN levels differed in VASP by 0.02 eV (2% of the gap), and 11 lay on average 0.57 eV over the RPA's, HSE06's 0.36 over, DD-PBE0's 0.04 under and HISS's 0.06 over (19, 12, 1 and 2% of G₀W₀'s gap). The correction for images puts its whole charge at the H, which by a model of two point charges lowers its level by about 0.02 eV.", "lab_check": "We found no measured thermodynamic level or formation energy of this defect in an amorphous film, so those and their trends with composition are unchecked. r²SCAN and HSE06 make H a shallow donor in crystalline ZnO, In₂O₃ and β-Ga₂O₃, as H or muonium is observed to be, while DD-PBE0 and HISS put its (+1/−1) level 0.3 eV under β-Ga₂O₃'s conduction edge. In dense amorphous InGaZnO₄ each method makes the lowest H⁺ stabler than the lowest H⁻ up to the conduction edge, in all eight cells, and in HSE06 no neutral atom was stable at any of 58 sites, as measured carriers and muons imply. A hydroxyl beside two trapped electrons, which was searched after that check, is stabler than the cell's lowest H⁺ at the edge in one of them in DD-PBE0 and HISS, and in none in r²SCAN or HSE06. With no bar set, H⁻'s filled level there (at the 50 or so sites where it stood out from the valence band) was on average 27% shallower in HSE06 than a measured state that grows with H but may be OH's, and 3 to 6% deeper in HISS and DD-PBE0. Five of hydrogen's harmonic wavenumbers in crystalline ZnO and In₂O₃ were 5.3% from measured ones in r²SCAN (root mean square, with the stretches' anharmonicity taken out), which just misses our bar of 5%. HSE06's gap of amorphous InGaZnO₄ is 21% under measured ones, and DD-PBE0's and HISS's are 8 to 9% over.", "cell": {"atoms": "In18 Zn54 O81", "side_Å": 12.39, "film's_density_g/cm³": 6.03}, "site": "cell 3, site 77, an O that was chosen at random, apart from its cell's others", "cell's_gap_eV": {"r²SCAN": 0.96, "HSE06": 2.08, "DD-PBE0": 2.78, "HISS": 2.95, "HSE06, relaxed": 2.13}, "calculated_static_permittivity_in_the_correction": 13.3, "charges": [{"charge": "+1", "starting_structures": "53, of which 8 went to another place or bonding", "hydrogen_is": "a hydroxyl", "hydrogen": [{"nearest_O_Å": 0.993, "next_O_Å": 1.64, "between_those_O_Å": 2.63, "nearest_O's_metals": "Zn at 2.02 Å (4 O), In at 2.23 Å (6 O), In at 2.50 Å (6 O)", "Bader_charge_e": 0.59}], "from_the_chosen_site_Å": 4.65, "film's_change": {"furthest_move": "O by 1.14 Å", "move_over_0.5_Å": "1 O and 1 Zn", "bonds_broken": "3 Zn–O"}, "atoms_within_3.5_Å_xyz": "H 0.00 0.00 0.00; O -0.23 -0.75 0.60; O 0.31 1.35 -0.88; Zn -0.06 0.00 -2.13; Zn -2.14 -0.26 1.07; In -0.19 2.33 1.11; In 1.99 -0.63 1.74; Zn 2.25 1.52 -0.40; O 1.03 -1.79 -1.82; In 0.19 -2.80 -0.19; O 1.77 1.57 1.58; O -1.62 1.25 2.25; O 3.13 -0.23 -0.08; O -3.15 -0.02 -0.61; O -1.48 -1.17 -2.79", "H's_wavenumbers_cm⁻¹": [3086, 1118, 1050], "formation_energy_eV": {"r²SCAN": -0.77, "HSE06": -0.5, "DD-PBE0": -0.19, "HISS": -0.06, "HSE06, relaxed": -0.47}, "of_which_the_images'_correction_in_r²SCAN_eV": 0.11, "a_lower_form_one_hop_away": {"hop": "the proton moves to another O", "barrier_in_r²SCAN_eV": 0.59, "formation_energy_eV": {"r²SCAN": -0.84, "HSE06": -0.69, "DD-PBE0": -0.39, "HISS": -0.42, "HSE06, relaxed": -0.66}}, "to_add_for_a_free_energy_eV": {"for its H, against 0.05 bar of H₂": {"100 °C": 0.44}}}, {"charge": "0", "searched_without": "any start from the hydroxyl beside trapped electrons, which with one electron may be a form too, and the lowest", "starting_structures": "2, of which 1 trapped their charge elsewhere in the film and 1 gave electrons to the conduction band", "no_form": "r²SCAN found none here, and the hybrids weren't tried."}, {"charge": "−1", "searched_as": "H⁻ on metal", "starting_structures": "45, of which 7 went to another place or bonding and 8 gave electrons to the conduction band", "hydrogen_is": "H on metal", "hydrogen": [{"nearest_O_Å": 2.675, "its_metals": "Zn at 1.61 Å (3 O), Zn at 1.92 Å (4 O)", "Bader_charge_e": -0.43}], "from_the_chosen_site_Å": 2.75, "film's_change": {"furthest_move": "O by 1.52 Å", "move_over_0.5_Å": "2 O, 1 Zn and 1 In", "bonds_broken": "1 In–O and 3 Zn–O", "bonds_made": "3 Zn–O"}, "atoms_within_3.5_Å_xyz": "H 0.00 0.00 0.00; Zn 1.60 0.06 -0.15; Zn -0.33 -0.12 -1.89; O -2.35 0.02 -1.28; O -0.53 1.95 -1.79; O -0.29 -2.15 -1.67; In -2.60 -0.33 0.83; O 0.30 0.01 2.74; Zn -1.08 2.64 0.05; Zn 1.26 1.58 2.04; O 2.34 -1.65 0.44; O 2.10 0.78 -1.91; Zn 1.29 -1.64 2.16; O -2.23 1.68 1.31; O 2.76 1.25 0.83; Zn -1.01 -3.01 -0.05; Zn 1.46 -2.67 -0.91; O 0.31 3.15 1.29; O 0.00 -3.01 1.70; Zn -1.37 1.09 3.00", "H's_wavenumbers_cm⁻¹": [1554, 836, 603], "highest_filled_Kohn–Sham_level_with_over_8%_on_H,_where_near_or_over_the_valence_edge_eV": {"HISS": -2.81}, "formation_energy_eV": {"r²SCAN": 1.18, "HSE06": 1.07, "DD-PBE0": 0.75, "HISS": 0.69, "HSE06, relaxed": 1.04}, "of_which_the_images'_correction_in_r²SCAN_eV": 0.08, "to_add_for_a_free_energy_eV": {"for its H, against 0.05 bar of H₂": {"100 °C": 0.3}}}, {"charge": "−1", "searched_as": "a hydroxyl beside two trapped electrons", "starting_structures": "97, of which 75 gave electrons to the conduction band, 8 went to another place or bonding and 1 trapped their charge elsewhere in the film", "hydrogen_is": "a hydroxyl", "hydrogen": [{"nearest_O_Å": 0.977, "next_O_Å": 1.91, "between_those_O_Å": 2.84, "nearest_O's_metals": "Zn at 2.00 Å (4 O), Zn at 2.17 Å (4 O), In at 2.33 Å (4 O)", "Bader_charge_e": 0.58}], "trapped_electrons": {"of_the_highest_filled_level": "In with 4 O has 14% (and gains 0.50 e), In with 5 O has 12% (and gains 0.43 e), Zn with 4 O has 7% (and gains 0.12 e)", "closest_of_those_metals": "In–In at 2.79 Å, against 3.26 in the perfect film"}, "from_the_chosen_site_Å": 3.27, "film's_change": {"furthest_move": "O by 1.12 Å", "move_over_0.5_Å": "1 O and 1 In", "bonds_broken": "2 In–O and 1 Zn–O"}, "atoms_within_3.5_Å_xyz": "H 0.00 0.00 0.00; O 0.45 0.02 -0.87; O -0.13 -0.09 1.91; Zn 1.49 0.98 1.58; O -2.44 -0.13 -0.44; Zn 1.69 -1.54 -1.09; Zn 1.11 2.07 -1.12; Zn -1.46 -1.91 -1.05; Zn 0.18 -2.14 1.63; O 0.24 -2.67 -0.34; O -0.75 2.57 -0.46; In -2.36 -0.22 1.65; In -0.71 0.57 -2.81; O 2.59 1.56 0.03; O 2.28 -1.55 1.79; Zn -2.61 1.78 -0.94; Zn -1.08 2.72 1.54", "H's_wavenumbers_cm⁻¹": [3478, 903, 796], "trapped_electrons'_Kohn–Sham_level_eV": {"r²SCAN": 0.11, "HSE06": -0.42, "DD-PBE0": -1.07, "HISS": -0.83, "HSE06, relaxed": -0.62}, "formation_energy_eV": {"r²SCAN": 1.63, "HSE06": 1.38, "DD-PBE0": 1.07, "HISS": 1.18, "HSE06, relaxed": 1.33}, "of_which_the_images'_correction_in_r²SCAN_eV": 0.09, "to_add_for_a_free_energy_eV": {"for its H, against 0.05 bar of H₂": {"100 °C": 0.44}}, "relaxed_at_+1,_in_r²SCAN_at_the_lower_cutoff": {"over_the_form_given_at_+1_eV": 0.76, "film's_furthest_atom_from_its_first_place_Å": 0.51}}], "level_(+1/−1)_from_the_conduction_edge_eV": {"r²SCAN": 0.97, "HSE06": 0.78, "DD-PBE0": 0.47, "HISS": 0.38, "HSE06, relaxed": 0.76}, "that_level_with_each_form_at_−1_eV": {"searched as H⁻ on metal": {"r²SCAN": 0.97, "HSE06": 0.78, "DD-PBE0": 0.47, "HISS": 0.38, "HSE06, relaxed": 0.76}, "searched as a hydroxyl beside two trapped electrons": {"r²SCAN": 1.2, "HSE06": 0.94, "DD-PBE0": 0.63, "HISS": 0.62, "HSE06, relaxed": 0.9}}, "that_level_with_the_lower_forms_one_hop_away_eV": {"r²SCAN": 1.01, "HSE06": 0.88, "DD-PBE0": 0.57, "HISS": 0.56, "HSE06, relaxed": 0.85}, "stable_charge_at_the_conduction_edge,_before_any_hop": {"r²SCAN": "+1", "HSE06": "+1", "DD-PBE0": "+1", "HISS": "+1", "HSE06, relaxed": "+1"}, "those_methods_agree_on_it": true, "notes": ["At charge +1, it settled outside the places or the bonding that were searched, and the values are for where it went.", "At charge +1, the film doesn't go back once the defect is undone, but in r²SCAN stays 0.09 eV over where it began.", "In the first form at −1, the film doesn't go back once the defect is undone, but in r²SCAN stays 0.20 eV over where it began.", "In the second form at −1, in r²SCAN, the highest filled level lies over the conduction edge or within 0.3 eV of it, so in a larger cell the band may take its electrons."], "note_on_the_runs": "A run of rough relaxations has up to four, with the time of all and the steps of the longest.", "run_times": ["rough r²SCAN relaxations of a search, in our DFT code, 32 runs (153 to 154 atoms): 39 to 468 s each on 8 vCPUs (AMD EPYC).", "relaxations with a learned potential, and not DFT, 2 runs (154 atoms): 3 to 8 s each on one shared H100.", "r²SCAN relaxation and single point, in our DFT code, 5 runs (153 to 154 atoms): 125 to 315 s each on 8 vCPUs (AMD EPYC, Intel Xeon).", "single points in HSE06, DD-PBE0, HISS, with the search for lower states, in our DFT code, 3 runs (153 to 154 atoms): 33 to 38 s each on one H200.", "HSE06 relaxation and single point, in our DFT code, 3 runs (153 to 154 atoms): 17 to 26 s each on one H200.", "r²SCAN force constants by finite differences, in our DFT code, 3 runs (154 atoms): 161 to 326 s each on 8 vCPUs (AMD EPYC).", "the molecule H₂ in each method, in our DFT code (2 atoms): 55 s on one H200.", "rough r²SCAN relaxations of a search, in our DFT code, 27 runs (153 to 154 atoms): 104 to 2,433 s each on 4 vCPUs (AMD EPYC, Intel Xeon).", "single points in HSE06, DD-PBE0, HISS, with the search for lower states, in our DFT code (154 atoms): 1,239 s on 16 vCPUs (Intel Xeon).", "HSE06 relaxation and single point, in our DFT code (154 atoms): 1,030 s on 16 vCPUs (Intel Xeon).", "r²SCAN relaxation and single point, in our DFT code (153 atoms): 11 s on one H200.", "single points in r²SCAN, HSE06, DD-PBE0, HISS, with the search for lower states, in our DFT code (153 atoms): 92 s on one H200.", "single points in HSE06, with the search for lower states, in our DFT code (153 atoms): 29 s on one H200."]}